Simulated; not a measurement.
{"formula": "Zr(SO4)2", "space_group": "Pnma", "property": "relaxed structure and formation energy", "method": {"name": "r²SCAN", "program": "dft", "known_error": "On oxides and halides in our tests, it missed measured formation enthalpies by 0.07 eV per atom and volumes by 1% on average. Its competing phases and elements may have used any of our builds. Put on one zero, their energies agreed within 0.13 meV per atom in nine of ten, but about one magnetic run in fifty ended in another state."}, "notes": ["A learned potential took the relaxation's first steps, and DFT finished it. No distortion of lower symmetry was looked for, except any that an order of spins or orbitals brings, so the crystal may be unstable against one.", "The hull is built from a list of measured and predicted phases of these elements, in the same method. Most of those were relaxed by a learned potential and then loosely by DFT, which in a few left the potential's cell as it was.", "In our tests the cohesive energies of 22 transition metals missed by 0.4 eV per atom on average, and a compound carries its elements' errors in proportion.", "A label such as S1 counts that element's sites, in the structure's order.", "Our list of phases has no other structure of this formula, so none was compared.", "The gap in r²SCAN is typically 20 to 30% too narrow, by our tests."], "structure": {"cell": {"a": 8.628, "b": 5.472, "c": 10.974}, "sites": [["Zr", "4c", 0.2448, 0.25, 0.1038], ["S", "4c", 0.1469, 0.25, 0.4075], ["S", "4c", 0.4989, 0.25, 0.6553], ["O", "4c", 0.0693, 0.25, 0.9675], ["O", "4c", 0.1081, 0.25, 0.747], ["O", "4c", 0.2613, 0.25, 0.3081], ["O", "4c", 0.4879, 0.25, 0.1428], ["O", "8d", 0.1052, 0.5334, 0.1622], ["O", "8d", 0.1672, 0.0297, 0.4825]], "relaxed_in": "r²SCAN", "before_relaxation": {"source": "a calculated one from the Materials Project", "space_group": "Pnma", "cell": {"a": 8.618, "b": 5.454, "c": 10.922}, "sites": [["Zr", "4c", 0.2453, 0.25, 0.1046], ["S", "4c", 0.1471, 0.25, 0.408], ["S", "4c", 0.4995, 0.25, 0.6561], ["O", "4c", 0.0712, 0.25, 0.9661], ["O", "4c", 0.1072, 0.25, 0.7452], ["O", "4c", 0.2618, 0.25, 0.3087], ["O", "4c", 0.4889, 0.25, 0.1429], ["O", "8d", 0.1043, 0.5335, 0.1622], ["O", "8d", 0.167, 0.03, 0.483]]}}, "values": {"formation_energy_eV_per_atom": -2.044, "energy_above_hull_meV_per_atom": 0, "cohesive_energy_eV_per_atom": 5.16, "band_gap_eV": 4.28, "gap_is_direct": false, "least_direct_gap_eV": 4.3, "density_g_per_cm3": 3.63, "volume_Å3_per_atom": 11.77, "magnetic_order": "none", "dimensions_of_bonding": 3, "is_polar": false, "nearest_neighbours_Å": {"S–O": 1.43, "Zr–O": 2.07}, "neighbours": {"Zr": "7 O at 2.07 to 2.25 Å", "S1 and S2": "4 O at 1.43 to 1.49 Å", "O1, O3, O4, O5 and O6": "1 S at 1.47 to 1.49 Å and 1 Zr at 2.07 to 2.25 Å (S–O–Zr 134 to 165°)", "O2": "1 S at 1.43 Å"}, "lowest_mixture_of_other_formulas": [{"formula": "ZrO(SO4)", "space_group": "Pnma", "share_of_atoms": 0.636, "formation_energy_eV_per_atom": -2.404, "structure_is_by_analogy": true}, {"formula": "SO3", "space_group": "P2_1/c", "share_of_atoms": 0.364, "formation_energy_eV_per_atom": -1.117, "structure_is_from": "the Materials Project"}], "energy_above_that_mixture_meV_per_atom": -108}, "measured": ["Measured: density 3.71 g/cm³ (α, single crystal, direct density measurement).", "Measured: density 3.68 g/cm³ (α, single crystal, X-ray density, X-ray diffraction).", "Measured: formation enthalpy -2217.1 kJ/mol, or -2.089 eV/atom (298 K).", "Measured: formation enthalpy -2217.1 kJ/mol (298 K).", "Measured: volume 11.60 Å³/atom (diffraction)."], "notes_on_the_results": {"notes": ["Through its 7 O, Zr shares corners with 7 S. Through its 4 O, S1 shares corners with 4 Zr. Through its 4 O, S2 shares corners with 3 Zr.", "The formation energy is relative to ω-Zr (lower in r²SCAN than its usual form), orthorhombic S₈ and O₂ molecules.", "The relaxed crystal is itself among the listed phases, one from the Materials Project, and the Materials Project or the COD lists a sample in its space group.", "No moments survive from a start with parallel spins.", "The band gap is indirect, from Γ to the zone-boundary point k = (0.5, 0, 0). The least direct gap lies at a point near k = (0, 0, 0.11). Here k is in the reciprocal axes of the conventional cell."]}, "run_times": {"relaxation_and_ground_state": ["The learned potential PET-MAD, first guess at the structure, which DFT may not use (44 atoms): 14 s on 4 vCPUs (AMD EPYC).", "r²SCAN single point, 2 runs (44 atoms): 14 s (90 k-points) and 23 s (24 k-points, spin-polarised) on 16 vCPUs.", "r²SCAN relaxation (44 atoms, 24 k-points, 7 steps): 19 s on 16 vCPUs (AMD EPYC).", "r²SCAN single point with band energies, 3 runs (44 atoms, 24 k-points): from 9 s (bands at 7 k-points) to 24 s (bands at 59 k-points) on 16 vCPUs (AMD EPYC), summing to 43 s.", "Together these used 27 vCPU-minutes."]}}